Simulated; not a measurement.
{"formula": "WCrAl", "space_group": "P3m1", "property": "plasma frequency and Fermi velocity", "method": {"name": "r²SCAN", "program": "The DFT code and BoltzTraP2 26.3.1", "known_error": "In our tests on 28 metals, its plasma frequencies missed the measured ones by 13% in the median and were mostly too high, most of all in the magnets Fe and FeSn, at 1.7 and 2.6 times the measured."}, "notes": ["BoltzTraP2 interpolated the bands from 606 irreducible k-points. The sums over the Fermi surface are at 300 K, without spin–orbit coupling. The plasma frequency is Drude's, unscreened. All electrons are taken to have one mean free path λ, which isn't calculated. Correlations that make electrons heavier are left out.", "These are the figures of the magnetic order that is given, and can change much with that order.", "The remaining notes are on the crystal's structure and ground state.", "r²SCAN puts the magnetic metals Cr, Fe and Co too low in energy beside many of their compounds, so one that has been made can seem unstable, most of all where that element is among its competing phases.", "r²SCAN can give a metal moments that are too large, or that the real one lacks, and can choose the wrong order."], "caution": "Some of these results are doubtful; see the notes after them.", "values": {"plasma_frequency_eV": 1.28, "rms_fermi_velocity_1e5_m_per_s": 3.26, "resistivity_times_mean_free_path_1e-16_ohm_m2": 102, "lowest_plasma_frequency_eV": 1.01, "highest_plasma_frequency_eV": 1.4, "resistivity_times_mean_free_path_along_best_axis_1e-16_ohm_m2": 89.5, "resistivity_times_mean_free_path_along_worst_axis_1e-16_ohm_m2": 140}, "structure": {"cell": {"a": 4.304, "c": 2.677}, "sites": [["W", "1a", 0, 0, 0], ["Cr", "1b", "1/3", "2/3", 0.2559], ["Al", "1c", "2/3", "1/3", 0.5881]], "relaxed_in": "r²SCAN", "starting_structure": "a calculated one from the Alexandria database"}, "ground_state": {"method": "r²SCAN", "program": "dft", "energy_above_hull_meV_per_atom": 136, "magnetic_order": "antiferromagnetic"}, "notes_on_the_results": {"notes": ["The plasma frequency is 1.40 eV in the ab plane and 1.01 along c, with a root mean square of 1.28. On their own k-mesh, these sums have 0.085 states per eV and atom at the Fermi level.", "The resistivity times λ is 89.5 × 10⁻¹⁶ Ω m² in the ab plane and 140 along c, with a harmonic mean of 102.", "In this method it has few carriers, whose number rests on a slight overlap of the bands, so these figures are only rough."]}, "run_times": {"this_property": ["r²SCAN single point with band energies, 5 runs (6 atoms, 1,152 k-points, spin-polarised): from 15 s (bands at 101 k-points) to 24 s (bands at 320 k-points) on 16 vCPUs (Intel Xeon), summing to 1.7 min.", "BoltzTraP2, band interpolation and Boltzmann transport, 3 runs (6 atoms): from 4 s (6 bands, 101 irreducible k-points) to 5 s (8 bands, 606 irreducible k-points) on 4 vCPUs (AMD EPYC), summing to 13 s.", "Together these used 28 vCPU-minutes."]}}